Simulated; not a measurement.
{"material": "amorphous SiO₂/largely crystalline HfO₂ with an oxide layer of 50% Nb and 50% Tm", "family": "dipole layers between amorphous silica and largely crystalline hafnia", "design": {"dopant": "Tm", "codopant": "Nb", "share": 50}, "added_cations_1e14_per_cm2": {"Nb": 3.63, "Tm": 3.63}, "method": "Learned potentials made this structure. NEP89 quenched the two films, and PET-MAD relaxed them, and then, with every mass set to 25 u, melted the middle of the stack at 5000 K, held it at 3200 K for 4.5 ps, cooled it to 1400 K in 9 ps and then to 100 K, and relaxed it. r²SCAN in our DFT code at 500 eV (PAW, Γ point, dipole correction) then relaxed it for up to 12 steps, towards 0.12 eV/Å. Atoms tagged 0 stayed where the potentials put them, and those tagged 2 moved as one body. The undoped stacks' and crystalline oxides' values were calculated beforehand in our DFT code, with the same PAW files. A threshold shift is the vacuum step of a blank, which is the same stack with a layer of HfO₂, less this stack's. The learned potential is poor for open 4f shells, so it melted Lu in place of Tm, and only the DFT relaxation tells the two apart. There Tm is trivalent, with its 4f electrons held in the core, so their levels are left out of the gap.", "check_against_measurements": "This method missed its check: for six elements, differences between mean shifts were 0.32 V off, where 0.25 was allowed and predicting no change gives 0.44. That supports a large change's direction, and not its size. The other quantities are unchecked. No measured shift was compared for Nb. No measured shift was compared for Tm.", "limits": "There is no silicon channel, gate metal or fixed charge, and the layer was put at the interface by hand. The potentials have no explicit long-range electrostatics. PET-MAD's energies favour large dipoles more than r²SCAN's do, so it probably exaggerates differences between layers. The slab's free faces can set its gap. The melt's height is fixed by an assumed volume for each oxide, which the added thickness mostly repeats.", "note": "This is one small glass. Its step scatters from glass to glass by 0.6 to 1.2 V, depending on the layer, so only the mean of many is a prediction. A state's shares are as our DFT code divides it among the atoms, and another division would give other shares.", "caution": "Some of these results are doubtful; see the notes after them.", "zero_of_the_shifts": "The blank only adds HfO₂ to HfO₂, which should shift nothing, yet its vacuum step lies 0.26 ± 0.05 V from that of the stack with no layer, for an unknown cause. So the zero of these shifts is unsure by about that much, and those from the blank were mostly more negative than the measured ones. This layer's mean shift is negative from the blank and positive from the stack with no layer, so the calculation doesn't show which way it moves a threshold.", "threshold_shift_of_all_cells_V": {"mean": -0.153, "standard_error": 0.073, "cells": 128, "mean_from_the_stack_with_no_layer": 0.112}, "r2SCAN": {"vacuum_step_hafnia_less_silica_eV": -0.549, "slab_gap_eV": 3.182, "highest_filled_state_shares": {"O": 0.95, "Si": 0.03, "Hf": 0.01, "Tm": 0.01, "Nb": 0.0}, "lowest_empty_state_shares": {"O": 0.32, "Si": 0.0, "Hf": 0.07, "Tm": 0.0, "Nb": 0.61}, "threshold_shift_V": 0.095, "largest_force_left_eV_per_angstrom": 0.111, "dopants": {"Nb": {"effective_coordination_number": 4.2, "oxygen_bond_angstrom": 1.887, "share_of_its_oxygens_on_Si": 0.22, "share_of_its_oxygens_on_Hf": 0.56}, "Tm": {"effective_coordination_number": 5.53, "oxygen_bond_angstrom": 2.2, "share_of_its_oxygens_on_Si": 0.21, "share_of_its_oxygens_on_Hf": 0.58}}, "Si_O_Si_bridges": 39, "oxygens_on_one_Si": 17, "O_O_bonds": 0}, "structure_from_the_learned_potentials": {"cell_angstrom": [10.5, 10.5, 30.0], "elements": "O O Si Si Si O O O Si O O Si O O Si O Si O Si Si O O O O O Si O Si O O O O Si O Si Si O O Si O O O O Si O O O O O O Si O O Si O O O O O O Si O Si O Si Si O O O Si Si O O O O O O O Hf O O Hf O Hf O Hf Hf O Hf O Hf Hf O O Hf O O O Hf O O O O O O Hf O O Hf O O Hf O O Hf O Hf O Hf O Hf Hf Hf O Hf O Hf O O O Hf O O O O O O O O O Hf O O Hf O O O Tm O O O O O O Nb Tm O Tm O Nb Nb Tm O Nb O O O O", "tags": "111000111001100110111010000111100000001000100111101011110011111010111000221111211121221112211211222122211221112111112111122122111212121122111112111111111111111111111111", "positions_angstrom": [[4.798, 9.117, 10.689], [0.639, 9.698, 12.466], [0.161, 5.337, 10.983], [5.177, 0.056, 7.018], [10.236, 8.836, 7.404], [8.065, 0.122, 8.717], [1.56, 2.128, 10.46], [2.056, 9.943, 10.265], [6.671, 1.153, 12.7], [1.141, 4.42, 7.798], [4.697, 5.555, 5.838], [7.526, 3.403, 17.032], [10.07, 3.807, 10.75], [2.021, 5.082, 5.433], [1.091, 3.98, 6.231], [1.219, 5.182, 12.171], [4.701, 8.546, 16.066], [6.965, 6.523, 6.981], [9.182, 10.193, 9.82], [4.843, 5.094, 9.57], [0.935, 6.005, 9.671], [5.476, 10.496, 8.581], [8.049, 6.994, 9.296], [4.266, 1.364, 6.619], [8.49, 2.088, 6.988], [3.159, 6.142, 5.963], [2.283, 10.496, 5.648], [5.185, 0.111, 10.166], [0.268, 2.054, 12.715], [8.111, 0.59, 13.029], [4.993, 6.706, 9.739], [9.384, 10.019, 6.608], [2.674, 8.983, 6.161], [4.204, 9.258, 6.739], [2.622, 1.268, 6.631], [8.585, 3.684, 6.645], [8.774, 4.814, 7.825], [2.877, 6.382, 7.55], [2.417, 0.966, 9.784], [6.706, 0.15, 6.412], [2.934, 7.616, 5.279], [1.292, 8.655, 6.993], [9.719, 1.067, 10.466], [8.154, 0.487, 7.139], [1.854, 2.555, 6.053], [8.778, 9.066, 10.966], [3.24, 4.788, 9.539], [5.083, 8.247, 14.554], [5.595, 4.304, 10.728], [9.471, 7.399, 7.211], [5.712, 4.139, 12.355], [7.084, 4.106, 6.054], [6.883, 7.546, 11.466], [0.09, 2.295, 11.13], [6.317, 0.624, 11.166], [4.711, 7.004, 12.372], [10.009, 3.853, 5.798], [5.543, 4.683, 8.201], [0.216, 7.965, 14.6], [9.475, 6.442, 11.361], [8.364, 7.473, 10.788], [6.706, 5.282, 12.94], [1.667, 9.046, 11.517], [2.164, 1.002, 8.191], [5.302, 7.634, 11.009], [2.068, 5.464, 8.614], [7.033, 2.86, 18.482], [3.941, 1.15, 10.254], [6.475, 2.761, 12.606], [8.352, 6.4, 7.844], [6.032, 5.204, 6.728], [10.206, 9.215, 8.985], [9.435, 3.368, 23.076], [1.93, 10.229, 22.457], [9.884, 1.815, 21.154], [4.247, 10.088, 16.125], [7.039, 0.327, 16.991], [9.958, 6.848, 19.254], [3.372, 8.629, 22.906], [7.189, 7.018, 19.022], [7.592, 4.661, 21.094], [6.012, 6.162, 17.414], [10.014, 8.713, 24.721], [5.994, 3.789, 21.914], [1.96, 1.634, 24.382], [3.141, 1.592, 22.719], [2.504, 0.466, 16.938], [5.067, 5.77, 21.872], [2.935, 5.929, 12.77], [4.189, 3.411, 22.872], [8.747, 1.45, 22.871], [0.607, 0.252, 20.84], [1.982, 7.074, 18.925], [6.871, 4.785, 23.616], [6.06, 10.434, 21.663], [2.85, 9.963, 18.728], [9.826, 7.063, 22.835], [7.273, 7.776, 24.647], [5.997, 6.649, 23.696], [2.017, 3.717, 18.719], [9.94, 10.204, 22.581], [1.565, 3.585, 22.582], [2.041, 8.68, 24.536], [6.898, 2.002, 22.118], [9.006, 2.871, 16.647], [0.686, 6.955, 24.296], [1.784, 6.844, 22.597], [2.003, 1.735, 20.878], [6.121, 7.293, 20.732], [4.637, 4.762, 17.444], [1.953, 5.06, 24.605], [5.396, 1.887, 19.139], [0.08, 0.147, 18.891], [5.68, 0.728, 13.931], [7.095, 9.298, 18.607], [2.4, 5.158, 20.837], [8.78, 5.272, 22.837], [7.691, 5.01, 17.374], [0.848, 3.434, 20.502], [3.546, 7.707, 16.863], [0.929, 6.736, 20.715], [3.084, 5.205, 22.897], [0.572, 3.417, 24.276], [2.661, 6.496, 14.58], [8.443, 8.572, 23.242], [9.956, 1.452, 24.564], [0.156, 8.601, 18.483], [10.224, 5.115, 21.198], [9.954, 0.494, 15.105], [7.44, 10.366, 23.24], [3.623, 4.808, 19.118], [9.976, 5.243, 24.617], [7.49, 8.975, 20.846], [5.457, 8.42, 22.459], [7.499, 6.906, 22.263], [6.767, 0.515, 19.661], [4.002, 6.796, 23.957], [4.368, 0.053, 23.144], [4.955, 3.681, 20.073], [4.627, 1.218, 20.914], [5.661, 1.161, 15.84], [4.696, 6.593, 19.224], [5.255, 8.964, 19.763], [0.748, 10.302, 24.17], [4.238, 1.635, 17.486], [2.313, 7.649, 11.673], [0.91, 3.542, 15.008], [9.343, 9.519, 13.598], [3.122, 8.171, 20.965], [7.918, 7.928, 13.905], [1.287, 9.13, 16.804], [0.955, 1.709, 16.885], [0.635, 6.088, 16.712], [6.466, 2.968, 15.898], [1.451, 7.386, 15.732], [8.659, 5.208, 19.374], [2.402, 0.964, 14.885], [9.369, 0.803, 17.136], [4.194, 4.372, 12.9], [0.79, 1.805, 14.549], [6.4, 6.958, 13.82], [0.509, 3.894, 17.109], [5.961, 8.3, 17.118], [3.492, 8.282, 19.121], [6.248, 6.138, 15.453], [10.011, 3.654, 19.011], [0.541, 8.729, 20.512], [8.886, 9.104, 17.75]]}, "structure_after_r2SCAN": {"cell_angstrom": [10.5, 10.5, 30.0], "elements": "O O Si Si Si O O O Si O O Si O O Si O Si O Si Si O O O O O Si O Si O O O O Si O Si Si O O Si O O O O Si O O O O O O Si O O Si O O O O O O Si O Si O Si Si O O O Si Si O O O O O O O Hf O O Hf O Hf O Hf Hf O Hf O Hf Hf O O Hf O O O Hf O O O O O O Hf O O Hf O O Hf O O Hf O Hf O Hf O Hf Hf Hf O Hf O Hf O O O Hf O O O O O O O O O Hf O O Hf O O O Tm O O O O O O Nb Tm O Tm O Nb Nb Tm O Nb O O O O", "tags": "111000111001100110111010000111100000001000100111101011110011111010111000221111211121221112211211222122211221112111112111122122111212121122111112111111111111111111111111", "positions_angstrom": [[4.796, 9.159, 10.693], [0.57, 9.721, 12.485], [0.148, 5.371, 10.973], [5.177, 0.056, 7.018], [10.236, 8.836, 7.404], [8.065, 0.122, 8.717], [1.545, 2.189, 10.439], [2.018, 10.01, 10.299], [6.606, 1.25, 12.732], [1.141, 4.42, 7.798], [4.697, 5.555, 5.838], [7.248, 3.522, 17.183], [10.046, 3.848, 10.726], [2.021, 5.082, 5.433], [1.091, 3.98, 6.231], [1.2, 5.23, 12.165], [4.437, 8.679, 16.122], [6.965, 6.523, 6.981], [9.186, 10.204, 9.817], [4.83, 5.122, 9.573], [0.934, 6.024, 9.659], [5.476, 10.496, 8.581], [8.043, 6.999, 9.287], [4.266, 1.364, 6.619], [8.49, 2.088, 6.988], [3.159, 6.142, 5.963], [2.283, 10.496, 5.648], [5.168, 0.154, 10.167], [0.242, 2.123, 12.698], [8.091, 0.759, 12.965], [4.926, 6.74, 9.75], [9.384, 10.019, 6.608], [2.674, 8.983, 6.161], [4.204, 9.258, 6.739], [2.622, 1.268, 6.631], [8.585, 3.684, 6.645], [8.774, 4.814, 7.825], [2.877, 6.382, 7.55], [2.4, 1.015, 9.783], [6.706, 0.15, 6.412], [2.934, 7.616, 5.279], [1.292, 8.655, 6.993], [9.732, 1.086, 10.442], [8.154, 0.487, 7.139], [1.854, 2.555, 6.053], [8.747, 9.089, 10.961], [3.238, 4.768, 9.514], [4.848, 8.31, 14.63], [5.568, 4.407, 10.787], [9.471, 7.399, 7.211], [5.625, 4.252, 12.422], [7.084, 4.106, 6.054], [6.853, 7.544, 11.435], [0.074, 2.339, 11.111], [6.246, 0.708, 11.2], [4.654, 7.103, 12.403], [10.009, 3.853, 5.798], [5.543, 4.683, 8.201], [0.018, 8.121, 14.726], [9.462, 6.477, 11.354], [8.335, 7.489, 10.778], [6.598, 5.391, 13.058], [1.615, 9.107, 11.534], [2.164, 1.002, 8.191], [5.274, 7.666, 11.018], [2.068, 5.464, 8.614], [6.686, 3.012, 18.612], [3.925, 1.195, 10.228], [6.343, 2.851, 12.677], [8.352, 6.4, 7.844], [6.032, 5.204, 6.728], [10.206, 9.215, 8.985], [9.156, 3.591, 23.212], [1.651, 10.452, 22.593], [9.611, 2.039, 21.292], [4.007, 10.229, 16.123], [6.816, 0.461, 17.051], [9.72, 7.074, 19.377], [3.093, 8.852, 23.041], [6.924, 7.217, 19.14], [7.281, 4.915, 21.21], [5.769, 6.327, 17.531], [9.735, 8.936, 24.856], [5.71, 4.006, 22.039], [1.681, 1.857, 24.518], [2.862, 1.816, 22.855], [2.283, 0.622, 16.982], [4.781, 5.995, 22.012], [2.847, 6.05, 12.842], [3.91, 3.634, 23.008], [8.468, 1.673, 23.007], [0.324, 0.472, 20.971], [1.733, 7.284, 19.053], [6.592, 5.008, 23.752], [5.777, 10.656, 21.806], [2.597, 10.145, 18.809], [9.547, 7.286, 22.97], [6.994, 7.999, 24.783], [5.718, 6.872, 23.831], [1.77, 3.875, 18.831], [9.662, 10.427, 22.716], [1.286, 3.808, 22.718], [1.762, 8.904, 24.672], [6.624, 2.225, 22.234], [8.729, 2.96, 16.842], [0.408, 7.178, 24.431], [1.505, 7.068, 22.733], [1.723, 1.949, 21.008], [5.861, 7.491, 20.87], [4.376, 4.952, 17.558], [1.674, 5.283, 24.741], [5.061, 2.076, 19.261], [-0.168, 0.36, 19.015], [5.678, 0.786, 14.002], [6.821, 9.486, 18.712], [2.114, 5.367, 20.948], [8.501, 5.496, 22.972], [7.424, 5.131, 17.53], [0.586, 3.65, 20.627], [3.247, 7.87, 16.892], [0.658, 6.943, 20.85], [2.805, 5.428, 23.032], [0.293, 3.64, 24.412], [2.418, 6.592, 14.629], [8.164, 8.795, 23.378], [9.677, 1.675, 24.7], [-0.058, 8.818, 18.622], [9.935, 5.336, 21.334], [9.783, 0.627, 15.1], [7.161, 10.589, 23.376], [3.339, 5.019, 19.221], [9.698, 5.466, 24.753], [7.213, 9.193, 20.982], [5.178, 8.644, 22.594], [7.222, 7.137, 22.409], [6.411, 0.687, 19.75], [3.723, 7.019, 24.093], [4.089, 0.276, 23.279], [4.645, 3.892, 20.2], [4.333, 1.446, 21.072], [5.457, 1.282, 15.896], [4.429, 6.787, 19.341], [4.992, 9.139, 19.892], [0.469, 10.525, 24.306], [4.002, 1.749, 17.567], [2.258, 7.709, 11.672], [0.54, 3.69, 15.062], [9.228, 9.619, 13.589], [2.867, 8.385, 21.091], [7.698, 8.125, 13.944], [1.02, 9.317, 16.903], [0.717, 1.844, 16.932], [0.452, 6.207, 16.814], [6.228, 3.099, 16.002], [1.262, 7.504, 15.84], [8.408, 5.444, 19.511], [2.251, 1.224, 14.963], [9.171, 0.882, 17.153], [4.107, 4.494, 12.956], [0.597, 1.965, 14.579], [6.238, 7.07, 13.928], [0.242, 3.999, 17.215], [5.651, 8.465, 17.234], [3.248, 8.478, 19.254], [6.13, 6.307, 15.589], [9.763, 3.889, 19.138], [0.304, 8.943, 20.651], [8.64, 9.288, 17.927]]}, "notes_on_the_results": {"known_limit": "Where our DFT code holds a lanthanide's 4f shell in the core, it uses pslibrary's PAW files with an added f projector. That projector was set by agreement with VASP, so a repeat in VASP isn't wholly independent. "}, "run_times": ["melt and quench of 2 cells with the learned potential PET-MAD, 64 runs (168 atoms): 2,195 to 6,364 s each on 4 vCPUs (AMD EPYC, Intel Xeon).", "r²SCAN relaxation in our DFT code, 128 runs (168 atoms): 156 to 834 s each on 16 vCPUs (AMD EPYC, Intel Xeon).", "HSE06 single point in our DFT code, 4 runs (168 atoms): 662 to 961 s each on 16 vCPUs (AMD EPYC)."]}